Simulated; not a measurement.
{"formula": "CaIrIn3Ga", "space_group": "Pmma", "property": "Bader charges", "method": {"name": "r²SCAN, with Bader's analysis of the density", "program": "our DFT code", "known_error": "In our tests on over 100 crystals, our DFT code's and VASP's mean charges of an element differed by 0.01 e in the median, and by about 0.3 e at most, in perchlorates, where our DFT code's match a calculation with all the electrons."}, "notes": ["Sites are numbered by element in the order of the structure's list, and are given only where an element's atoms differ by 0.05 e or more.", "A Bader charge is not an oxidation state: in a salt it's usually smaller, and in an alloy it also counts how the atoms share the space.", "Our own script averages the atoms' charges, and gives any maximum of the density on a bond between two like atoms of a non-metal or metalloid to those atoms.", "Electrons between the atoms, as in an electride, count as an atom's unless the density has a maximum there.", "The values leave out spin–orbit coupling."], "values": {"mean_charges_e": {"Ca": 1.38, "Ir": -1.45, "In": 0.09, "Ga": -0.2}, "charges_of_unlike_sites_e": {"In1": 0.36, "In2": -0.05}, "mean_basin_volumes_Å3": {"Ca": 15.2, "Ir": 24.2, "In": 24.1, "Ga": 21.1}}, "structure": {"cell": {"a": 8.758, "b": 4.131, "c": 7.343}, "sites": [["Ca", "2e", 0.25, 0, 0.3814], ["Ir", "2e", 0.25, 0, 0.8135], ["In", "2a", 0, 0, 0], ["In", "4j", 0.0649, 0.5, 0.6833], ["Ga", "2f", 0.25, 0.5, 0.0477]], "relaxed_in": "r²SCAN", "starting_structure": "a calculated one from the Open Quantum Materials Database"}, "ground_state": {"method": "r²SCAN", "program": "our DFT code", "energy_above_hull_meV_per_atom": 49, "magnetic_order": "none"}, "run_times": {"this_property": ["Our DFT code, r²SCAN single point with Bader charges (12 atoms, 320 k-points): 75 s on 4 vCPUs (AMD EPYC)."]}}